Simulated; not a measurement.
{"formula": "NbI5Br", "space_group": "Cm", "property": "plasma frequency and Fermi velocity", "method": {"name": "r²SCAN+rVV10", "program": "The DFT code and BoltzTraP2 26.3.1", "known_error": "In our tests on 28 metals, its plasma frequencies missed the measured ones by 13% in the median and were mostly too high, most of all in the magnets Fe and FeSn, at 1.7 and 2.6 times the measured."}, "notes": ["BoltzTraP2 interpolated the bands from 1369 irreducible k-points. The sums over the Fermi surface are at 300 K, without spin–orbit coupling. The plasma frequency is Drude's, unscreened. All electrons are taken to have one mean free path λ, which isn't calculated. Correlations that make electrons heavier are left out."], "caution": "Some of these results are doubtful; see the notes after them.", "structure": {"cell": {"a": 10.627, "b": 10.961, "c": 6.337, "beta": 122.93}, "sites": [["Nb", "2a", 0, 0, 0], ["I", "2a", 0.2706, 0, 0.9407], ["I", "2a", 0.3009, 0, 0.469], ["I", "2a", 0.7198, 0, 0.5913], ["I", "4b", 0.0365, 0.2396, 0.9678], ["Br", "2a", 0.9175, 0, 0.2884]], "relaxed_in": "r²SCAN+rVV10", "starting_structure": "a calculated one from the Alexandria database"}, "values": {"plasma_frequency_eV": 2.36, "rms_fermi_velocity_1e5_m_per_s": 10.8, "resistivity_times_mean_free_path_1e-16_ohm_m2": 94.5, "lowest_plasma_frequency_eV": 0.05, "highest_plasma_frequency_eV": 4.09, "resistivity_times_mean_free_path_along_best_axis_1e-16_ohm_m2": 31.6, "resistivity_times_mean_free_path_along_worst_axis_1e-16_ohm_m2": null}, "ground_state": {"method": "r²SCAN+rVV10", "program": "dft", "energy_above_hull_meV_per_atom": 118, "magnetic_order": "none"}, "notes_on_the_results": {"notes": ["The plasma frequency is 4.09 eV along c, 0.19 normal to the bc plane and 0.05 along b, with a root mean square of 2.36. On their own k-mesh, these sums have 0.081 states per eV and atom at the Fermi level.", "The resistivity times λ is 31.6 × 10⁻¹⁶ Ω m² along c, 14000 normal to the bc plane and over 100000 along b, with a harmonic mean of 94.5. A product of over 999 isn't given as a value, since it is only rough, and the k-mesh's noise can make it far too low.", "A plasma frequency under 0.2 eV may be mostly the k-mesh's noise.", "Its free electrons move almost only along one direction. Such a metal often opens a gap by a Peierls distortion, which needs a larger cell or less symmetry than the relaxation allows.", "The remaining notes are on the crystal's structure and ground state.", "In our runs, under 1% of the halogen-rich crystals that began from a measured structure were metals without moments. So the real crystal may distort, split its valences or take moments, and have a gap, though HSE06 seldom opened one in such a metal's own structure."]}, "run_times": {"this_property": ["r²SCAN+rVV10 single point with band energies, 7 runs (7 atoms, 150 k-points): from 13 s (bands at 74 k-points) to 43 s (bands at 1,369 k-points) on 16 vCPUs, summing to 3.8 min.", "BoltzTraP2, band interpolation and Boltzmann transport, 4 runs (7 atoms): from 3 s (2 bands, 74 irreducible k-points) to 7 s (3 bands, 1,369 irreducible k-points) on 4 vCPUs (Intel Xeon), summing to 16 s.", "Together these used 62 vCPU-minutes."]}}